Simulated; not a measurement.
{"formula": "Sc5NbGa6", "space_group": "C2/m", "property": "plasma frequency and Fermi velocity", "method": {"name": "r²SCAN", "program": "The DFT code and BoltzTraP2 26.3.1", "known_error": "In our tests on 28 metals, its plasma frequencies missed the measured ones by 13% in the median and were mostly too high, most of all in the magnets Fe and FeSn, at 1.7 and 2.6 times the measured."}, "notes": ["BoltzTraP2 interpolated the bands from 7774 irreducible k-points. The sums over the Fermi surface are at 300 K, without spin–orbit coupling. The plasma frequency is Drude's, unscreened. All electrons are taken to have one mean free path λ, which isn't calculated. Correlations that make electrons heavier are left out.", "These are the figures of the magnetic order that is given, and can change much with that order."], "caution": "Some of these results are doubtful; see the notes after them.", "values": {"plasma_frequency_eV": 2.72, "rms_fermi_velocity_1e5_m_per_s": 2.95, "resistivity_times_mean_free_path_1e-16_ohm_m2": 23.3, "lowest_plasma_frequency_eV": 2.24, "highest_plasma_frequency_eV": 2.96, "resistivity_times_mean_free_path_along_best_axis_1e-16_ohm_m2": 19.8, "resistivity_times_mean_free_path_along_worst_axis_1e-16_ohm_m2": 33.5}, "structure": {"cell": {"a": 14.512, "b": 6.015, "c": 4.984, "beta": 94.26}, "sites": [["Sc", "2a", 0, 0, 0], ["Sc", "4i", 0.1691, 0, 0.6843], ["Sc", "4i", 0.332, 0, 0.319], ["Nb", "2b", 0, 0.5, 0], ["Ga", "4h", 0, 0.2594, 0.5], ["Ga", "8j", 0.16, 0.2553, 0.1828]], "relaxed_in": "r²SCAN", "starting_structure": "a calculated one from the Alexandria database"}, "ground_state": {"method": "r²SCAN", "program": "dft", "energy_above_hull_meV_per_atom": 84, "magnetic_order": "antiferromagnetic", "kind_of_order_is_decided_in_this_method": false}, "notes_on_the_results": {"notes": ["The plasma frequency is 2.96 eV at 11° from [10−1], 2.91 along b and 2.24 at 29° from the normal to the ab plane, with a root mean square of 2.72. On their own k-mesh, these sums have 0.59 states per eV and atom at the Fermi level.", "The resistivity times λ is 19.8 × 10⁻¹⁶ Ω m² along b, 20.6 at 18° from [10−1] and 33.5 at 34° from [101], with a harmonic mean of 23.3.", "These figures aren't quite converged: between the two densest k-meshes that were used, the lowest, the middle and the highest plasma frequency differ by 0.05, 0.10 and 0.10 eV, and their root mean square by 3%.", "The remaining notes are on the crystal's structure and ground state.", "The magnetic order is undecided, since the lowest states are too close to rank with confidence. DFT often gives a metal weak moments that the real one lacks, so this one's may not be real."]}, "run_times": {"this_property": ["r²SCAN single point with band energies, 28 runs (24 atoms, 240 k-points, spin-polarised): from 70 s (bands at 57 k-points) to 3.8 min (bands at 598 k-points) on 16 vCPUs, summing to 87 min.", "BoltzTraP2, band interpolation and Boltzmann transport, 5 runs (24 atoms, 22 bands): from 5 s (57 irreducible k-points) to 58 s (2,573 irreducible k-points) on 4 vCPUs, summing to 81 s.", "BoltzTraP2, band interpolation and Boltzmann transport (24 atoms, 22 bands, 7,774 irreducible k-points): 5.6 min on 32 vCPUs (AMD EPYC).", "Together these used 26 vCPU-hours."]}}